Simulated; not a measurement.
{"material": "MoSi₂ on BP(110)", "family": "semiconductors under one contact", "design": {"semiconductor": "BP", "face": "(110)", "contact": "MoSi2"}, "name": "MoSi₂ on BP(110)", "semiconductor": "BP", "semiconductor_face": "(110)", "contact": "MoSi2", "contact_structure": "MoSi₂ type", "contact_space_group": "I4/mmm", "spin": "none, so any magnetic order is left out", "terminating_element": null, "segregated_element": null, "method": "Periodic cells of alternating semiconductor and contact, each with two interfaces and its own orientation of the contact, which takes the strain. The learned potential PET-MAD chose each cell's endings and arrangement. Our DFT code then relaxed all but the semiconductor's middle in r²SCAN (PAW, 480 eV). A barrier joins r²SCAN's Fermi level to the bulk's HSE06 band edges through the electrostatic potential in that middle, with spin–orbit coupling in the valence edge. It and the interface energy are means of the cell's two interfaces. The interface energy is against the bulk semiconductor and the strained contact, whose strain energy is the learned potential's, at the chemical potentials given, which are in the middle of any range that is left free, and against the pure element for any added atoms. That with no reservoir has each cell at the potentials that favour it least, of those that the two crystals allow. A relaxation has settled once its forces are under 0.12 eV/Å and the next step promises under 0.03 eV, or once they are under 0.35 eV/Å and two steps have gained under 0.03 eV.", "check_against_measurements": {"summary": "The calculated electron barriers were compared with 84 published values, for cleanly laid metals and a few silicides on 16 semiconductors, and their difference between two semiconductors under one contact was 0.42 eV off (root mean square), or 0.38 eV without two partly finished cases. Diamond, SiC, GaN and ZnO were then set aside, as their barriers had been 0.6 to 1.2 eV off in separate checks of changing the contact, and on the other eleven it was 0.30 eV off, against 0.58 eV for predicting none, with barriers that were 0.16 eV too low on average, and nearly 0.4 eV on ZnS, ZnTe and CdTe. The difference between two contacts on one III–V crystal was worse than predicting none, and so was that between two nitrides or other such compounds on Si or Ge. On Ge, counting a later comparison, six of the seven contacts that were calculated under 0.35 eV measure 0.49 to 0.60. The ordered alloys, InAs, GaSb, AlSb, AlP, BP, BAs, BeTe, CdSe, the polar faces of CdS, compound contacts on any of these but Si and Ge, hole barriers, interface energies and the effect of changing the face are unchecked.", "properties": {"electron barrier": {"bar": "missed, with an error in a change of 0.42 eV, against a bar of 0.40 and 1.50 for predicting no change, once two partly finished cases are counted", "least_change_taken_as_resolved": "0.45 eV"}}, "failed": {"a barrier's change between two contacts on one III–V crystal": "an error in a change of 0.22 eV, against a bar of 0.40 and 0.17 for predicting no change", "a barrier's change between two nitrides or other such compounds on Si or Ge": "an error in a change of 0.36 eV, against a bar of 0.40 and 0.26 for predicting no change"}}, "notes": ["with one cell, the barrier is that of the arrangement found, and another search could give a different one", "every interface is clean and at 0 K; the search lets the outer 3 to 4 Å of each crystal mix, which for a reactive metal can take up most or all of the contact, as that may be only 11 Å thick", "the search is short and can miss the lowest arrangement, and the barriers have no image lowering or band bending", "the k-mesh is shifted to leave out the zone's centre, so states at a band's very edge aren't sampled; a negative barrier means that the Fermi level lies in the band, and its size is rough", "VASP supplied the band edges' small steps from the k-mesh to the true extrema, and the spin–orbit shift"], "caution": "Some of these results are doubtful; see the notes after them.", "electron_barrier_eV": 1.53, "hole_barrier_eV": 0.42, "hse06_band_gap_eV": 1.95, "interface_energy_J_per_m2": 2.18, "interface_energy_with_no_reservoir_J_per_m2": 2.6, "values_are": "means over the cells", "cells_without_a_result": 0, "barrier_standard_error_eV": 0.14, "barrier_standard_error_is": "from the 0.14 eV by which such a contact's cells usually scatter", "chemical_potentials_against_the_elements_eV": {"B": -0.48, "P": -0.48, "Mo": -0.71, "Si": -0.35}, "cells": [{"contact_face": "(001)", "contact_strains_percent": [0.1, -5.6], "area_angstrom2": 58.1, "formula": "B50Mo24P52Si42", "electron_barrier_eV": 1.53, "hole_barrier_eV": 0.42, "interface_energy_J_per_m2": 2.18, "rough_electron_barriers_at_the_semiconductors_upper_and_lower_faces_from_the_field_in_its_middle_eV": [1.44, 1.61], "k_mesh": [4, 4, 1], "largest_force_eV_per_angstrom": 0.046, "relaxation_settled": true, "thickest_mixed_layer_angstrom": 0.0, "contact_atoms": 66, "contact_atoms_over_3.6_angstrom_from_the_semiconductors": 44, "structure_from_the_learned_potential": {"lattice_angstrom": [[6.409, 0.0, 0.0], [0.0, 9.064, 0.0], [2.82, 0.367, 35.82]], "species": ["Si", "Si", "Si", "Si", "Si", "Si", "Si", "Si", "Si", "Si", "Si", "Si", "Mo", "Mo", "Mo", "Mo", "Mo", "Mo", "P", "P", "B", "B", "P", "P", "P", "P", "B", "B", "B", "B", "P", "P", "B", "B", "P", "P", "P", "P", "B", "B", "B", "P", "B", "P", "B", "P", "B", "P", "B", "P", "B", "P", "B", "P", "B", "P", "B", "P", "B", "P", "B", "P", "B", "P", "B", "P", "B", "P", "B", "P", "B", "P", "B", "P", "B", "P", "B", "P", "B", "P", "B", "P", "B", "P", "B", "P", "B", "P", "B", "P", "B", "P", "B", "P", "B", "P", "B", "P", "B", "P", "B", "P", "B", "P", "P", "P", "B", "B", "B", "B", "P", "P", "B", "B", "P", "P", "B", "B", "P", "P", "Si", "Si", "Si", "Si", "Si", "Si", "Mo", "Mo", "Mo", "Mo", "Mo", "Mo", "Si", "Si", "Si", "Si", "Si", "Si", "Si", "Si", "Si", "Si", "Si", "Si", "Mo", "Mo", "Mo", "Mo", "Mo", "Mo", "Si", "Si", "Si", "Si", "Si", "Si", "Si", "Si", "Si", "Si", "Si", "Si", "Mo", "Mo", "Mo", "Mo", "Mo", "Mo"], "cartesian_positions_angstrom": [[3.213, 1.328, -14.574], [6.418, 1.328, -14.574], [3.213, 7.336, -14.564], [6.418, 7.336, -14.564], [3.213, 4.296, -14.534], [6.417, 4.296, -14.534], [1.61, 8.839, -13.257], [4.815, 8.839, -13.257], [4.814, 5.755, -13.181], [1.61, 5.755, -13.181], [4.816, 2.888, -13.074], [1.611, 2.888, -13.074], [3.212, 1.271, -12.079], [6.417, 1.271, -12.079], [3.212, 7.301, -12.027], [6.417, 7.301, -12.027], [6.416, 4.398, -11.701], [3.212, 4.398, -11.701], [1.609, 5.981, -10.583], [4.813, 5.981, -10.583], [3.215, 8.933, -10.325], [6.42, 8.933, -10.325], [1.611, 1.071, -10.248], [4.816, 1.07, -10.248], [6.416, 3.451, -9.006], [3.211, 3.452, -9.006], [1.608, 2.33, -8.789], [4.813, 2.329, -8.789], [1.607, 6.785, -8.77], [4.811, 6.784, -8.769], [3.209, 7.909, -8.742], [6.413, 7.909, -8.742], [3.208, 4.517, -7.29], [6.414, 4.516, -7.29], [1.606, 5.635, -7.222], [4.811, 5.634, -7.221], [4.811, 1.173, -7.195], [1.606, 1.174, -7.195], [3.208, 0.03, -7.177], [6.413, 0.03, -7.177], [4.809, 6.785, -5.616], [3.207, 3.406, -5.64], [4.809, 2.276, -5.593], [3.207, 7.928, -5.606], [1.605, 6.786, -5.616], [0.002, 3.405, -5.639], [1.605, 2.276, -5.593], [0.002, 7.927, -5.606], [0.0, 0.0, -4.006], [4.807, 5.665, -4.006], [0.0, 4.532, -4.006], [4.807, 1.133, -4.006], [3.205, 0.0, -4.006], [1.602, 5.665, -4.006], [3.205, 4.532, -4.006], [1.602, 1.133, -4.006], [1.602, 2.266, -2.403], [0.0, 7.931, -2.403], [1.602, 6.798, -2.403], [0.0, 3.399, -2.403], [4.807, 2.266, -2.403], [3.205, 7.931, -2.403], [4.807, 6.798, -2.403], [3.205, 3.399, -2.403], [3.205, 4.532, -0.801], [1.602, 1.133, -0.801], [3.205, 9.064, -0.801], [1.602, 5.665, -0.801], [6.409, 4.532, -0.801], [4.807, 1.133, -0.801], [6.409, 9.064, -0.801], [4.807, 5.665, -0.801], [4.807, 6.798, 0.801], [3.205, 3.399, 0.801], [4.807, 2.266, 0.801], [3.205, 7.931, 0.801], [1.602, 6.798, 0.801], [0.0, 3.399, 0.801], [1.602, 2.266, 0.801], [0.0, 7.931, 0.801], [0.0, 0.0, 2.403], [4.807, 5.665, 2.403], [0.0, 4.532, 2.403], [4.807, 1.133, 2.403], [3.205, 0.0, 2.403], [1.602, 5.665, 2.403], [3.205, 4.532, 2.403], [1.602, 1.133, 2.403], [1.602, 2.266, 4.006], [0.0, 7.931, 4.006], [1.602, 6.798, 4.006], [0.0, 3.399, 4.006], [4.807, 2.266, 4.006], [3.205, 7.931, 4.006], [4.807, 6.798, 4.006], [3.205, 3.399, 4.006], [3.208, 4.516, 5.618], [1.592, 1.141, 5.612], [3.195, 0.007, 5.597], [1.606, 5.652, 5.63], [0.004, 4.516, 5.618], [4.797, 1.142, 5.613], [-0.01, 0.007, 5.597], [4.811, 5.65, 5.629], [3.21, 7.919, 7.171], [0.004, 7.918, 7.171], [4.793, 6.821, 7.214], [1.589, 6.822, 7.214], [4.815, 2.272, 7.23], [1.611, 2.272, 7.229], [3.192, 3.405, 7.248], [6.396, 3.404, 7.248], [3.085, 4.625, 8.744], [6.289, 4.625, 8.744], [1.711, 1.051, 8.77], [4.916, 1.05, 8.77], [3.252, 8.964, 8.772], [0.048, 8.963, 8.772], [4.683, 5.744, 8.895], [1.478, 5.743, 8.895], [2.923, 7.958, 10.582], [6.127, 7.958, 10.582], [2.863, 4.329, 10.68], [6.068, 4.329, 10.68], [2.692, 1.671, 10.834], [5.896, 1.671, 10.834], [4.5, 6.212, 11.709], [1.295, 6.212, 11.709], [1.216, 3.163, 12.204], [4.421, 3.163, 12.204], [4.427, 0.156, 12.213], [1.223, 0.156, 12.213], [6.042, 7.611, 13.26], [2.837, 7.611, 13.26], [6.038, 4.779, 13.271], [2.833, 4.779, 13.271], [2.826, 1.657, 13.465], [6.031, 1.657, 13.465], [1.227, 0.117, 14.715], [1.231, 6.196, 14.704], [1.224, 3.205, 14.719], [4.432, 0.117, 14.715], [4.435, 6.196, 14.704], [4.429, 3.205, 14.719], [6.031, 1.663, 16.044], [6.034, 7.685, 16.02], [6.033, 4.702, 16.023], [2.826, 1.663, 16.044], [2.829, 7.685, 16.02], [2.828, 4.702, 16.023], [1.226, 0.151, 17.319], [1.228, 6.194, 17.328], [1.226, 3.174, 17.321], [4.431, 0.151, 17.319], [4.432, 6.194, 17.328], [4.431, 3.174, 17.321], [6.033, 1.664, 18.651], [6.033, 7.703, 18.655], [6.033, 4.687, 18.654], [2.829, 1.664, 18.651], [2.829, 7.703, 18.655], [2.829, 4.687, 18.654], [4.43, 3.192, 19.939], [4.43, 0.148, 19.928], [4.43, 6.18, 19.951], [1.225, 3.192, 19.939], [1.225, 0.148, 19.928], [1.225, 6.18, 19.951]]}, "structure_relaxed_in_r2scan": {"lattice_angstrom": [[6.409, 0.0, 0.0], [0.0, 9.064, 0.0], [2.797, 0.348, 35.864]], "species": ["Si", "Si", "Si", "Si", "Si", "Si", "Si", "Si", "Si", "Si", "Si", "Si", "Mo", "Mo", "Mo", "Mo", "Mo", "Mo", "P", "P", "B", "B", "P", "P", "P", "P", "B", "B", "B", "B", "P", "P", "B", "B", "P", "P", "P", "P", "B", "B", "B", "P", "B", "P", "B", "P", "B", "P", "B", "P", "B", "P", "B", "P", "B", "P", "B", "P", "B", "P", "B", "P", "B", "P", "B", "P", "B", "P", "B", "P", "B", "P", "B", "P", "B", "P", "B", "P", "B", "P", "B", "P", "B", "P", "B", "P", "B", "P", "B", "P", "B", "P", "B", "P", "B", "P", "B", "P", "B", "P", "B", "P", "B", "P", "P", "P", "B", "B", "B", "B", "P", "P", "B", "B", "P", "P", "B", "B", "P", "P", "Si", "Si", "Si", "Si", "Si", "Si", "Mo", "Mo", "Mo", "Mo", "Mo", "Mo", "Si", "Si", "Si", "Si", "Si", "Si", "Si", "Si", "Si", "Si", "Si", "Si", "Mo", "Mo", "Mo", "Mo", "Mo", "Mo", "Si", "Si", "Si", "Si", "Si", "Si", "Si", "Si", "Si", "Si", "Si", "Si", "Mo", "Mo", "Mo", "Mo", "Mo", "Mo"], "cartesian_positions_angstrom": [[3.207, 1.348, -14.59], [6.411, 1.348, -14.59], [3.206, 7.375, -14.588], [6.411, 7.375, -14.588], [3.206, 4.333, -14.572], [6.411, 4.333, -14.572], [1.604, 8.86, -13.277], [4.809, 8.86, -13.277], [4.809, 5.794, -13.255], [1.604, 5.794, -13.255], [4.809, 2.902, -13.119], [1.604, 2.902, -13.119], [3.206, 1.303, -12.084], [6.411, 1.303, -12.084], [3.207, 7.3, -12.026], [6.411, 7.3, -12.026], [6.411, 4.465, -11.701], [3.206, 4.465, -11.701], [1.604, 5.965, -10.551], [4.809, 5.965, -10.551], [3.206, 8.94, -10.358], [6.411, 8.94, -10.358], [1.604, 1.062, -10.238], [4.809, 1.062, -10.238], [6.41, 3.434, -8.994], [3.206, 3.435, -8.993], [1.604, 2.312, -8.792], [4.808, 2.312, -8.792], [1.603, 6.773, -8.764], [4.808, 6.772, -8.763], [3.206, 7.894, -8.756], [6.41, 7.894, -8.756], [3.205, 4.512, -7.29], [6.41, 4.511, -7.29], [1.603, 5.633, -7.209], [4.808, 5.632, -7.209], [4.808, 1.163, -7.195], [1.603, 1.164, -7.194], [3.205, 0.021, -7.189], [6.41, 0.021, -7.189], [4.808, 6.785, -5.612], [3.205, 3.401, -5.638], [4.807, 2.272, -5.596], [3.205, 7.926, -5.606], [1.603, 6.785, -5.612], [0.0, 3.401, -5.637], [1.603, 2.272, -5.596], [0.0, 7.926, -5.606], [0.0, 0.0, -4.006], [4.807, 5.665, -4.006], [0.0, 4.532, -4.006], [4.807, 1.133, -4.006], [3.205, 0.0, -4.006], [1.602, 5.665, -4.006], [3.205, 4.532, -4.006], [1.602, 1.133, -4.006], [1.602, 2.266, -2.403], [0.0, 7.931, -2.403], [1.602, 6.798, -2.403], [0.0, 3.399, -2.403], [4.807, 2.266, -2.403], [3.205, 7.931, -2.403], [4.807, 6.798, -2.403], [3.205, 3.399, -2.403], [3.205, 4.532, -0.801], [1.602, 1.133, -0.801], [3.205, 9.064, -0.801], [1.602, 5.665, -0.801], [6.409, 4.532, -0.801], [4.807, 1.133, -0.801], [6.409, 9.064, -0.801], [4.807, 5.665, -0.801], [4.807, 6.798, 0.801], [3.205, 3.399, 0.801], [4.807, 2.266, 0.801], [3.205, 7.931, 0.801], [1.602, 6.798, 0.801], [0.0, 3.399, 0.801], [1.602, 2.266, 0.801], [0.0, 7.931, 0.801], [0.0, 0.0, 2.403], [4.807, 5.665, 2.403], [0.0, 4.532, 2.403], [4.807, 1.133, 2.403], [3.205, 0.0, 2.403], [1.602, 5.665, 2.403], [3.205, 4.532, 2.403], [1.602, 1.133, 2.403], [1.602, 2.266, 4.006], [0.0, 7.931, 4.006], [1.602, 6.798, 4.006], [0.0, 3.399, 4.006], [4.807, 2.266, 4.006], [3.205, 7.931, 4.006], [4.807, 6.798, 4.006], [3.205, 3.399, 4.006], [3.215, 4.512, 5.62], [1.6, 1.144, 5.613], [3.204, 0.013, 5.594], [1.614, 5.646, 5.622], [0.011, 4.512, 5.62], [4.805, 1.145, 5.613], [-0.001, 0.013, 5.594], [4.819, 5.646, 5.622], [3.229, 7.921, 7.162], [0.025, 7.921, 7.162], [4.807, 6.823, 7.192], [1.603, 6.823, 7.192], [4.823, 2.266, 7.242], [1.618, 2.265, 7.242], [3.197, 3.401, 7.256], [6.402, 3.401, 7.257], [3.087, 4.636, 8.737], [6.291, 4.636, 8.737], [1.767, 1.047, 8.789], [4.972, 1.047, 8.789], [3.293, 8.935, 8.788], [0.088, 8.935, 8.788], [4.683, 5.752, 8.856], [1.479, 5.751, 8.856], [2.936, 7.904, 10.562], [6.141, 7.904, 10.562], [2.841, 4.404, 10.703], [6.046, 4.404, 10.703], [2.639, 1.738, 10.835], [5.844, 1.738, 10.835], [4.498, 6.22, 11.739], [1.293, 6.22, 11.739], [1.154, 3.162, 12.192], [4.358, 3.162, 12.192], [4.39, 0.187, 12.17], [1.185, 0.187, 12.17], [6.006, 7.66, 13.262], [2.801, 7.66, 13.262], [5.995, 4.768, 13.287], [2.791, 4.768, 13.287], [2.79, 1.659, 13.445], [5.995, 1.659, 13.445], [1.195, 0.14, 14.703], [1.201, 6.216, 14.677], [1.192, 3.206, 14.722], [4.399, 0.14, 14.703], [4.406, 6.216, 14.677], [4.396, 3.206, 14.722], [5.997, 1.676, 16.034], [6.005, 7.702, 15.989], [6.004, 4.72, 15.997], [2.793, 1.676, 16.034], [2.8, 7.702, 15.989], [2.8, 4.72, 15.997], [1.196, 0.162, 17.317], [1.197, 6.212, 17.311], [1.197, 3.194, 17.318], [4.4, 0.162, 17.317], [4.402, 6.212, 17.311], [4.401, 3.194, 17.318], [6.003, 1.681, 18.669], [6.004, 7.713, 18.661], [6.004, 4.702, 18.659], [2.799, 1.681, 18.669], [2.8, 7.713, 18.661], [2.8, 4.702, 18.659], [4.401, 3.21, 19.972], [4.402, 0.159, 19.951], [4.402, 6.195, 19.963], [1.196, 3.21, 19.972], [1.197, 0.159, 19.951], [1.197, 6.195, 19.963]]}}], "notes_on_the_results": {"notes": ["at hole barriers under 0.37 eV the Fermi level is inside r²SCAN's own valence band, whose holes may hold the barrier up", "the search could add or remove atoms at the chemical potentials given, as if from a reservoir, and the interface energy includes what that gained; had the two crystals been their only source, with pure elements left over, the same cells would give 2.60 J/m², or less if those elements reacted in turn"]}, "run_times": ["structure search with the learned potential PET-MAD, 4 runs (153 to 168 atoms): 661 to 1,407 s each on 16 vCPUs (AMD EPYC, Intel Xeon).", "r²SCAN relaxation in our DFT code (168 atoms): 113 s on 16 vCPUs (AMD EPYC).", "r²SCAN single point in our DFT code (168 atoms): 921 s on 16 vCPUs (Intel Xeon)."]}